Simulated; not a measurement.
{"formula": "VOI2", "space_group": "Immm", "property": "electric field gradients and quadrupole couplings", "method": {"name": "r²SCAN+U+rVV10 (U = 1 eV on V)", "program": "dft", "known_error": "In our tests on 74 crystals, none a known magnet or with a U, 83 quadrupole couplings lay typically 10% from the measured ones, but small ones can be far off, and in four salts with nearly degenerate d orbitals Fe's Mössbauer splittings were mostly 1.6 to 3 times too large."}, "notes": ["The gradients are for atoms at rest. Vzz is the tensor's principal value of largest size. A coupling is the size of eQVzz/h, for the isotope's tabulated quadrupole moment Q (Stone, IAEA, INDC(NDS)-0833, 2021).", "Spin–orbit coupling is left out, which can move the gradients at and beside I. In our tests it moved some heavy elements' by next to nothing, and Bi's in Bi₂Se₃ by over half.", "The gradients are those of the magnetic state, whose order, uneven filling of the orbitals or slight distortion can give a site a gradient or an asymmetry that the structure's symmetry forbids. Where it makes a site's atoms differ, the largest is given. An NQR line leaves out the hyperfine field of that order, which would split it.", "The remaining notes are on the crystal's structure and ground state.", "r²SCAN+U+rVV10 can choose the wrong magnetic order, or give one to a crystal that really has none.", "A U can give moments to a compound with one d electron that really has none, as it does the metal SrVO₃, and VO₂, whose ions really pair."], "caution": "Some of these results are doubtful; see the notes after them.", "structure": {"cell": {"a": 3.616, "b": 3.977, "c": 14.048}, "sites": [["V", "2a", 0, 0, 0], ["O", "2b", 0, 0.5, 0.5], ["I", "4j", 0.5, 0, 0.3615]], "relaxed_in": "r²SCAN+U+rVV10 (U = 1 eV on V)", "starting_structure": "a calculated one from the Open Quantum Materials Database"}, "values": {"sites": {"V": {"Vzz_1e21_V_per_m2": -12.1, "asymmetry": 0.01, "isotope": "51V", "quadrupole_coupling_size_MHz": 15.2, "highest_NQR_line_MHz": 3.26}, "O": {"Vzz_1e21_V_per_m2": -1.4, "asymmetry": 0.07, "isotope": "17O", "quadrupole_coupling_size_MHz": 0.869, "highest_NQR_line_MHz": 0.26}, "I": {"Vzz_1e21_V_per_m2": -15.0, "asymmetry": 0.57, "Vzz_axis": "along a", "isotope": "127I", "quadrupole_coupling_size_MHz": 250, "highest_NQR_line_MHz": 71.1}}}, "ground_state": {"method": "r²SCAN+U+rVV10", "program": "dft", "energy_above_hull_meV_per_atom": 90, "magnetic_order": "antiferromagnetic", "kind_of_order_is_decided_in_this_method": false}, "notes_on_the_results": {"notes": ["By Löwdin's projections, I's p orbital along the axis of Vzz holds 1.78 electrons, and the two across it 1.71 each on average. These counts move charge from anions to cations, so they compare only between sites with like neighbours, and to about 0.03 electron. In our tests an imbalance of under 0.2 electron followed the gradient poorly.", "At V and O, a coarser mesh of k-points may change the gradient by up to a quarter, or by 0.04 × 10²¹ V/m² where it is small.", "The remaining notes are on the crystal's structure and ground state.", "The crystal's relaxation began in space group C2/m with 4 atoms in the primitive cell, and ended within 0.03 Å of the higher symmetry of space group Immm.", "The magnetic order is undecided, since the lowest states are too close to rank with confidence.", "The electrons with a U may settle in several states, and this is the lowest that a search found in this cell.", "The crystal comes out as a metal with its U, which suits insulators: a U favours moments, and an order of charges or orbitals that would open a gap can be missed."]}, "run_times": {"this_property": ["r²SCAN+U+rVV10 single point with electric field gradients, 2 runs (8 atoms, spin-polarised): 55 s (864 k-points) and 88 s (1,920 k-points) on 16 vCPUs (Intel Xeon).", "r²SCAN+U+rVV10 single point (8 atoms, 1,120 k-points, spin-polarised): 2.9 min on 16 vCPUs (Intel Xeon).", "Together these used 84 vCPU-minutes."]}}